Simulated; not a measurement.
{"formula": "Y3Co2Ga", "space_group": "P4/mmm", "property": "orbital make-up of the electronic states", "method": {"name": "r²SCAN, with Löwdin's projections of the states", "program": "our DFT code", "known_error": "In our tests on 61 crystals, our DFT code and VASP agreed within 0.05 eV on a centre and 1 point on a share nine times in ten, but another choice of orbitals often changes a share by 10 to 60% of itself, and typically moves a centre by 0.1 eV, or by 0.3 for an early metal's d and 0.7 for a metal's p."}, "notes": ["Our DFT code projects the states on free atoms' orbitals, made orthogonal by Löwdin's method, and our own script averages over energy, so counts and shares are approximate.", "A shell's centre is the mean energy of the middle 80% of its filled states, over all its element's atoms, and its marks are the means around their 10% and 90% points. Its count includes its share of the bonds, so a formally empty shell has one too.", "Energies are from the Fermi level, and states are counted down to −12 eV, or −17 for Y 4d, Ga 4s and Ga 4p. A shell may have gaps between its marks, so its centre is a mean and needn't be a level. Weight in a distant band can pull a mark far out, and the centre too.", "Densities of states are of both spins, and are converged to about 5%, except beside narrow peaks and in dips. Those at the Fermi level are averaged over about 0.1 eV, so beside a steep edge they take in its tail.", "The rest of the states lies in shells that aren't named, such as most elements' outer s, or in no orbital, as between the atoms. Most metals' empty p shells aren't projected on, so their neighbours' counts and shares take in part of that weight.", "The d shell of Y is wide enough to take in part of the neighbours' states, so its weight in the filled states and at the Fermi level can be too high.", "The remaining notes are on the crystal's structure and ground state.", "r²SCAN puts the magnetic metals Cr, Fe and Co too low in energy beside many of their compounds, so one that has been made can seem unstable, most of all where that element is among its competing phases.", "r²SCAN can give a metal moments that are too large, or that the real one lacks, and can choose the wrong order."], "caution": "The crystal's structure or ground state is in some doubt; see the notes after the results.", "values": {"filled_shells": {"Y 4d": {"electrons_per_atom": 2.2, "centre_eV": -1.78, "lower_mark_eV": -4.1, "upper_mark_eV": -0.5}, "Co 3d": {"electrons_per_atom": 7.8, "centre_eV": -1.79, "lower_mark_eV": -2.9, "upper_mark_eV": -0.9}, "Ga 4s": {"electrons_per_atom": 1.2, "centre_eV": -6.25, "lower_mark_eV": -7.6, "upper_mark_eV": -3.6}, "Ga 4p": {"electrons_per_atom": 2.3, "centre_eV": -1.84, "lower_mark_eV": -4.6, "upper_mark_eV": -0.4}}, "states_at_the_fermi_level_per_eV_per_atom": 0.42, "mean_states_per_eV_per_atom_in_ranges_from_the_fermi_level": {"−1.5 to 0 eV": 1.23, "−0.3 to 0 eV": 0.44, "0 to 0.3 eV": 0.39, "0 to 1.5 eV": 0.46}, "shares_at_the_fermi_level_percent": {"Y 4d": 49, "Ga 4p": 16, "Co 3d": 15, "Ga 4s": 1, "the rest": 19}, "states_at_the_fermi_level_per_eV_per_atom_of_its_element": {"Y 4d": 0.41, "Co 3d": 0.19, "Ga 4s": 0.017, "Ga 4p": 0.4}}, "structure": {"cell": {"a": 3.457, "c": 10.428}, "sites": [["Y", "1a", 0, 0, 0], ["Y", "2g", 0, 0, 0.3196], ["Co", "2h", 0.5, 0.5, 0.1662], ["Ga", "1d", 0.5, 0.5, 0.5]], "relaxed_in": "r²SCAN", "starting_structure": "a guess, made by putting other elements into a known structure and scaling its cell"}, "ground_state": {"method": "r²SCAN", "program": "our DFT code", "energy_above_hull_meV_per_atom": 37, "magnetic_order": "antiferromagnetic"}, "notes_on_the_results": {"notes": ["Within 1.5 eV of the Fermi level the density of states, per eV and atom and averaged over about 0.1 eV, is highest (1.96) at −0.90 eV. It stays above half of that from −1.53 to −0.68 eV, which reaches beyond those 1.5 eV. Within 1.5 eV of the Fermi level it is lowest (0.33) at +0.95 eV.", "The remaining notes are on the crystal's structure and ground state.", "The crystal's relaxation moved far from the starting structure."]}, "run_times": {"this_property": ["Our DFT code, r²SCAN single point with density of states (12 atoms, 300 k-points, 1,444-point k-mesh for the density of states, spin-polarised): 48 s on 16 vCPUs (AMD EPYC)."]}}